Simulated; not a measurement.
{"material": "amorphous Al₀.₇Ga₀.₃O₁.₅ on monolayer WSe₂", "family": "amorphous insulators on monolayer channels", "design": {"channel": "WSe2", "host": "Al", "guest": "Ga", "share": 0.3, "nitrogen": 0}, "what": "one periodic stack of amorphous Al₀.₇Ga₀.₃O₁.₅ and monolayer WSe₂, with two interfaces", "formula": "Al42Ga18W12H8O94Se24", "method": "A stack is periodic, with one perfect trigonal prismatic sheet of 12 formula units between the two faces of a film of the insulator. The film was melted and quenched alone by the learned potential PET-MAD, with every mass set to 25 u, and four hydrogens on each face, which extra anions balance (two H₂O in an oxide). Restraints kept it within 21 Å, the anions apart, and each hydrogen on an anion near its face. That potential, with D3's dispersion, laid the sheet on the film and set the stack's height. Then r²SCAN+rVV10 relaxed its atoms for up to about eight steps at Γ, and r²SCAN at one other k-point lined up the sheet and the film's middle by the potentials at their atoms. The insulator's edges are medians over 6 cells of the glass alone, which PET-MAD quenched and r²SCAN relaxed. They are from PBE0 with 1/ε∞ of exact exchange, in one snapshot of PET-MAD's zero-point and 300 K vibrations. The sheet is cut from the 2H crystal, as r²SCAN+rVV10 relaxes that. Its edges are the free sheet's in HSE06, each moved as spin–orbit coupling moves r²SCAN's. The code is our DFT code, but for the crystal, the spin–orbit shifts and the glass's ε∞, which are VASP's.", "check_against_measurements": {"summary": "This method failed its check, against 20 barriers for holes by photoemission on MoS₂ and WS₂ of one or more layers. A change of insulator was 1.31 eV off (root mean square), where 0.5 was allowed and predicting no change gives 1.28. The values were 1.0 eV off, and the worst, one each of TiO₂ and ZnO, 2.5 eV. Three changes of channel on silica were 0.95 eV off, against 0.57. Six conduction edges by internal photoemission were from 0.4 eV too low to 1.4 eV too high. These figures are from before hydrogen was tethered to the anions in the melt. The channel's gap, which the barrier for electrons subtracts, is unchecked, as are the density, the permittivity and the bonds.", "properties": {}}, "caveats": ["The barriers rest on the dipoles of the film's faces, which the potential and the assumed amount of hydrogen set, and the standard errors leave that out. The potential feels no long-range field, and nothing keeps a film unpolarised. So a stack's barriers are for the film's middle, between faces whose own can differ by 2 eV. An insulator that is grown on a sheet may meet it quite differently, and its screening of the sheet's gap isn't included.", "A stack has a gap if r²SCAN gives it over 0.3 eV at its one k-point. The others are averaged in, and the mean is unsound if they are the majority.", "By our own rule, a cell is partly crystallised if its cations' strongest Bragg peak is over half a perfect crystal's. Glassy ones have 0.15 to 0.4 of it, and some lie between.", "The hybrid's gaps of these glasses can miss those of real films by about 2 eV either way. Silica's is 9.9 eV against a measured 8.9 (Afanas'ev and Stesmans, 2000).", "The quick quench leaves defects in some films, such as molecules of water, or silicon with under four anions."], "this_stack": {"electron_barrier_ev": 0.679, "hole_barrier_ev": 3.769, "r2scan_gap_at_one_k_point_ev": 2.26}, "mean_of_all_stacks": {"electron_barrier_ev": 0.31, "hole_barrier_ev": 4.136, "percent_with_a_gap": 100.0}, "partly_crystallised": false, "strongest_bragg_peak_of_the_cations": 0.207, "closest_pair_across_without_hydrogen": {"atoms": "Se–O", "angstrom": 2.87}, "hydrogens_on_no_anion": 0, "oxygens_with_two_or_more_hydrogens": 0, "quench_ps": 14.1, "structure_from_learned_potential": {"lattice_angstrom": [[11.424, 0.0, 0.0], [-5.712, 9.894, 0.0], [0.0, 0.0, 27.193]], "sites_fractional": [["W", 0.1547, 0.6406, 0.0575], ["Se", 0.8205, 0.3068, 0.9963], ["Se", 0.8212, 0.3058, 0.1186], ["W", 0.3211, 0.9731, 0.0579], ["Se", 0.987, 0.6388, 0.9966], ["Se", 0.988, 0.639, 0.1193], ["W", 0.1532, 0.138, 0.0577], ["Se", 0.8203, 0.8022, 0.9979], ["Se", 0.8213, 0.8067, 0.1191], ["W", 0.3213, 0.4746, 0.0583], ["Se", 0.9872, 0.1385, 0.9959], ["Se", 0.986, 0.1372, 0.1173], ["W", 0.4876, 0.8066, 0.058], ["Se", 0.1551, 0.4738, 0.9964], ["Se", 0.1533, 0.4732, 0.1182], ["W", 0.4879, 0.3065, 0.0585], ["Se", 0.1538, 0.9717, 0.9966], ["Se", 0.1543, 0.9731, 0.1192], ["W", 0.6529, 0.6381, 0.0587], ["Se", 0.3207, 0.3067, 0.998], ["Se", 0.3192, 0.306, 0.1193], ["W", 0.8199, 0.9715, 0.0572], ["Se", 0.4881, 0.6398, 0.997], ["Se", 0.4871, 0.6404, 0.1197], ["W", 0.6539, 0.1397, 0.0577], ["Se", 0.3217, 0.8071, 0.9964], ["Se", 0.3208, 0.8066, 0.1191], ["W", 0.8206, 0.4729, 0.0581], ["Se", 0.4875, 0.1405, 0.9969], ["Se", 0.4876, 0.1396, 0.1194], ["W", 0.9884, 0.8052, 0.0583], ["Se", 0.6537, 0.4726, 0.9971], ["Se", 0.6542, 0.4724, 0.1199], ["W", 0.9874, 0.306, 0.0571], ["Se", 0.6535, 0.9728, 0.9963], ["Se", 0.6551, 0.9735, 0.1187], ["Al", 0.2459, 0.2626, 0.7407], ["O", 0.7827, 0.6976, 0.3617], ["O", 0.7001, 0.5998, 0.8656], ["Al", 0.6148, 0.6036, 0.3342], ["O", 0.9974, 0.8867, 0.7824], ["O", 0.7405, 0.8476, 0.4462], ["Al", 0.1788, 0.416, 0.798], ["O", 0.0489, 0.022, 0.3662], ["O", 0.5508, 0.8192, 0.5628], ["O", 0.6528, 0.5774, 0.4649], ["Ga", 0.4513, 0.2992, 0.3854], ["O", 0.6262, 0.0909, 0.5711], ["O", 0.328, 0.1175, 0.4154], ["Al", 0.2881, 0.3623, 0.5095], ["Ga", 0.179, 0.9809, 0.388], ["O", 0.8003, 0.8671, 0.5342], ["Al", 0.0109, 0.5444, 0.6223], ["O", 0.4616, 0.1599, 0.6321], ["Al", 0.6073, 0.9492, 0.6075], ["O", 0.5256, 0.6707, 0.8656], ["O", 0.3341, 0.9434, 0.5887], ["Ga", 0.0691, 0.7222, 0.4595], ["O", 0.5312, 0.8206, 0.7727], ["O", 0.9, 0.3775, 0.3699], ["O", 0.0309, 0.2854, 0.2009], ["Al", 0.8701, 0.2394, 0.7986], ["O", 0.6965, 0.5876, 0.2771], ["O", 0.0554, 0.5484, 0.4647], ["O", 0.1774, 0.0153, 0.8623], ["O", 0.1973, 0.9515, 0.3195], ["Al", 0.4731, 0.1016, 0.5729], ["Al", 0.415, 0.6564, 0.5465], ["Al", 0.6813, 0.9481, 0.4152], ["O", 0.397, 0.359, 0.8842], ["O", 0.66, 0.026, 0.7248], ["O", 0.2282, 0.2884, 0.8066], ["Al", 0.1043, 0.5013, 0.5242], ["O", 0.2969, 0.7344, 0.3166], ["O", 0.6721, 0.6624, 0.6031], ["O", 0.0219, 0.3493, 0.8229], ["O", 0.8201, 0.903, 0.8899], ["O", 0.7908, 0.5584, 0.7754], ["O", 0.4265, 0.6091, 0.6525], ["Al", 0.7937, 0.8354, 0.5974], ["O", 0.3118, 0.7253, 0.7199], ["Al", 0.5745, 0.4959, 0.5707], ["Al", 0.7899, 0.6574, 0.4231], ["Ga", 0.3262, 0.2041, 0.8344], ["Ga", 0.1703, 0.7778, 0.332], ["O", 0.7723, 0.3893, 0.2807], ["O", 0.8585, 0.289, 0.7369], ["O", 0.1527, 0.3847, 0.5161], ["O", 0.0808, 0.2786, 0.3941], ["Ga", 0.3234, 0.286, 0.2817], ["Ga", 0.2756, 0.5594, 0.688], ["O", 0.8333, 0.9202, 0.7198], ["O", 0.2041, 0.9383, 0.687], ["O", 0.4843, 0.1179, 0.5085], ["O", 0.9542, 0.9131, 0.6284], ["Ga", 0.8154, 0.7424, 0.7471], ["O", 0.5839, 0.4261, 0.3461], ["O", 0.8565, 0.075, 0.7951], ["O", 0.168, 0.8335, 0.507], ["Al", 0.7146, 0.9315, 0.7641], ["O", 0.8118, 0.5157, 0.4324], ["O", 0.4839, 0.9047, 0.6533], ["O", 0.211, 0.4118, 0.7325], ["O", 0.2759, 0.5999, 0.8081], ["O", 0.5284, 0.3148, 0.4448], ["O", 0.4778, 0.531, 0.7901], ["Ga", 0.5029, 0.583, 0.4479], ["Al", 0.6254, 0.2769, 0.8396], ["O", 0.5353, 0.357, 0.814], ["O", 0.1464, 0.1577, 0.2693], ["Al", 0.065, 0.2746, 0.2617], ["Al", 0.6457, 0.8497, 0.5044], ["O", 0.9277, 0.168, 0.2976], ["O", 0.9471, 0.8641, 0.2717], ["O", 0.1141, 0.4913, 0.655], ["Ga", 0.9211, 0.2331, 0.3549], ["O", 0.2587, 0.4079, 0.2633], ["Al", 0.4559, 0.6688, 0.8067], ["O", 0.282, 0.5379, 0.3533], ["Al", 0.4382, 0.712, 0.3532], ["Ga", 0.8949, 0.4154, 0.4358], ["Al", 0.6339, 0.4092, 0.2837], ["Ga", 0.5691, 0.4533, 0.7539], ["Al", 0.2031, 0.6848, 0.7726], ["O", 0.4104, 0.3356, 0.7132], ["O", 0.0432, 0.5717, 0.7553], ["O", 0.0867, 0.1326, 0.7165], ["O", 0.641, 0.4148, 0.5391], ["O", 0.8376, 0.0856, 0.3969], ["Al", 0.6769, 0.4251, 0.4774], ["Al", 0.9257, 0.4616, 0.3091], ["O", 0.4297, 0.0095, 0.7273], ["Ga", 0.2073, 0.7828, 0.563], ["Ga", 0.8694, 0.7047, 0.3002], ["O", 0.257, 0.65, 0.5497], ["Al", 0.0022, 0.1054, 0.4106], ["O", 0.0239, 0.0512, 0.4658], ["Ga", 0.0394, 0.8292, 0.6568], ["O", 0.4756, 0.3088, 0.2569], ["Al", 0.2528, 0.3958, 0.3866], ["O", 0.9821, 0.7042, 0.8569], ["O", 0.7683, 0.4025, 0.866], ["O", 0.7553, 0.2953, 0.477], ["O", 0.3112, 0.2261, 0.517], ["O", 0.6885, 0.1924, 0.8034], ["Al", 0.5633, 0.5853, 0.657], ["O", 0.0605, 0.4412, 0.2875], ["Al", 0.7076, 0.7586, 0.8597], ["Al", 0.9018, 0.5527, 0.7261], ["O", 0.2816, 0.1227, 0.7722], ["O", 0.2138, 0.8428, 0.7921], ["O", 0.7332, 0.7965, 0.7965], ["Al", 0.5244, 0.5005, 0.8502], ["Al", 0.236, 0.5627, 0.2907], ["Ga", 0.3675, 0.978, 0.6569], ["Al", 0.6522, 0.1361, 0.5052], ["O", 0.0847, 0.7241, 0.6167], ["Al", 0.4821, 0.8842, 0.72], ["O", 0.9931, 0.6423, 0.3137], ["Ga", 0.9818, 0.0333, 0.7678], ["O", 0.4586, 0.1544, 0.8625], ["O", 0.52, 0.6204, 0.3833], ["O", 0.9819, 0.49, 0.5631], ["Al", 0.896, 0.8943, 0.4801], ["O", 0.9311, 0.77, 0.4581], ["Al", 0.0718, 0.0015, 0.3007], ["O", 0.4864, 0.7053, 0.485], ["O", 0.4292, 0.5041, 0.5455], ["Al", 0.3913, 0.1773, 0.4763], ["O", 0.525, 0.68, 0.3013], ["Ga", 0.9148, 0.0464, 0.6663], ["Al", 0.828, 0.564, 0.8437], ["Al", 0.9636, 0.3496, 0.6839], ["O", 0.6495, 0.6076, 0.7122], ["O", 0.8887, 0.4629, 0.6695], ["Al", 0.5072, 0.2978, 0.6708], ["O", 0.1462, 0.8065, 0.3996], ["Al", 0.0846, 0.8528, 0.8285], ["O", 0.3384, 0.4196, 0.4445], ["O", 0.5329, 0.4277, 0.6307], ["O", 0.3142, 0.3039, 0.351], ["O", 0.655, 0.9995, 0.477], ["O", 0.3097, 0.6229, 0.2315], ["Al", 0.2713, 0.9786, 0.7487], ["O", 0.9233, 0.7098, 0.7019], ["O", 0.5389, 0.8676, 0.3805], ["O", 0.9367, 0.2079, 0.653], ["Al", 0.6726, 0.1866, 0.7366], ["O", 0.7491, 0.9437, 0.6272], ["O", 0.6209, 0.3016, 0.7154], ["H", 0.5248, 0.6965, 0.2667], ["H", 0.3214, 0.7068, 0.2192], ["H", 0.2897, 0.4573, 0.2321], ["H", 0.9514, 0.2921, 0.1953], ["H", 0.1319, 0.0164, 0.892], ["H", 0.425, 0.0684, 0.8783], ["H", 0.3416, 0.3617, 0.9104], ["H", 0.8208, 0.9069, 0.9251]]}, "structure_after_r2scan": {"lattice_angstrom": [[11.424, 0.0, 0.0], [-5.712, 9.894, 0.0], [0.0, 0.0, 27.193]], "sites_fractional": [["W", 0.1402, 0.5805, 0.05], ["Se", 0.8071, 0.2469, 0.9895], ["Se", 0.8069, 0.247, 0.112], ["W", 0.3065, 0.9133, 0.0509], ["Se", 0.9722, 0.5796, 0.9889], ["Se", 0.974, 0.5792, 0.1122], ["W", 0.139, 0.0783, 0.0519], ["Se", 0.8061, 0.7448, 0.9901], ["Se", 0.8068, 0.7463, 0.1128], ["W", 0.3066, 0.4137, 0.0511], ["Se", 0.9749, 0.081, 0.9904], ["Se", 0.9725, 0.0795, 0.1127], ["W", 0.4733, 0.7465, 0.0509], ["Se", 0.1405, 0.4133, 0.9889], ["Se", 0.1414, 0.4163, 0.1117], ["W", 0.4742, 0.247, 0.0515], ["Se", 0.1389, 0.9124, 0.9898], ["Se", 0.1397, 0.9118, 0.1129], ["W", 0.6399, 0.579, 0.0515], ["Se", 0.3054, 0.2441, 0.9909], ["Se", 0.3064, 0.2469, 0.113], ["W", 0.8067, 0.9126, 0.0511], ["Se", 0.4741, 0.5799, 0.9899], ["Se", 0.4731, 0.58, 0.1127], ["W", 0.6402, 0.0797, 0.051], ["Se", 0.3075, 0.7475, 0.989], ["Se", 0.3062, 0.7464, 0.1119], ["W", 0.8065, 0.4136, 0.0507], ["Se", 0.4737, 0.0803, 0.9898], ["Se", 0.4734, 0.0794, 0.1125], ["W", 0.9731, 0.7456, 0.0511], ["Se", 0.6394, 0.413, 0.9895], ["Se", 0.6406, 0.4131, 0.113], ["W", 0.9746, 0.2477, 0.0511], ["Se", 0.6397, 0.9131, 0.9896], ["Se", 0.64, 0.9129, 0.1124], ["Al", 0.2496, 0.2766, 0.7431], ["O", 0.7847, 0.7086, 0.3623], ["O", 0.7057, 0.6156, 0.8669], ["Al", 0.6163, 0.6154, 0.3347], ["O", 0.0033, 0.902, 0.7844], ["O", 0.7424, 0.8607, 0.4475], ["Al", 0.1821, 0.4316, 0.8002], ["O", 0.0498, 0.0309, 0.368], ["O", 0.5539, 0.8329, 0.5642], ["O", 0.6546, 0.589, 0.4646], ["Ga", 0.4521, 0.3113, 0.3869], ["O", 0.6289, 0.1042, 0.5727], ["O", 0.3282, 0.1291, 0.417], ["Al", 0.2922, 0.3765, 0.5108], ["Ga", 0.1807, 0.9907, 0.3895], ["O", 0.8023, 0.8797, 0.5356], ["Al", 0.0159, 0.5588, 0.6243], ["O", 0.463, 0.1737, 0.6335], ["Al", 0.6103, 0.9626, 0.6091], ["O", 0.5328, 0.6886, 0.8672], ["O", 0.3367, 0.9561, 0.5905], ["Ga", 0.07, 0.7332, 0.4609], ["O", 0.5361, 0.8363, 0.7744], ["O", 0.9038, 0.39, 0.3716], ["O", 0.0243, 0.2681, 0.2004], ["Al", 0.8746, 0.2543, 0.8011], ["O", 0.6973, 0.5964, 0.278], ["O", 0.058, 0.5602, 0.4664], ["O", 0.1801, 0.035, 0.8644], ["O", 0.199, 0.9613, 0.3213], ["Al", 0.475, 0.114, 0.5746], ["Al", 0.4183, 0.6706, 0.5474], ["Al", 0.6823, 0.9603, 0.4161], ["O", 0.3998, 0.377, 0.8857], ["O", 0.6641, 0.0414, 0.7266], ["O", 0.2318, 0.3042, 0.8085], ["Al", 0.108, 0.5153, 0.5258], ["O", 0.2972, 0.7429, 0.3177], ["O", 0.6761, 0.6773, 0.605], ["O", 0.0258, 0.3647, 0.8258], ["O", 0.8343, 0.92, 0.8884], ["O", 0.8018, 0.5781, 0.7778], ["O", 0.4327, 0.6251, 0.656], ["Al", 0.7978, 0.8505, 0.599], ["O", 0.3163, 0.7415, 0.722], ["Al", 0.5784, 0.511, 0.5725], ["Al", 0.793, 0.67, 0.4237], ["Ga", 0.3287, 0.2194, 0.8373], ["Ga", 0.1715, 0.7876, 0.333], ["O", 0.772, 0.3973, 0.284], ["O", 0.8655, 0.3031, 0.739], ["O", 0.1573, 0.3994, 0.5174], ["O", 0.0828, 0.2898, 0.3956], ["Ga", 0.3234, 0.2955, 0.2829], ["Ga", 0.2805, 0.5754, 0.6907], ["O", 0.8378, 0.9352, 0.7214], ["O", 0.207, 0.9548, 0.6888], ["O", 0.4866, 0.1304, 0.5102], ["O", 0.9579, 0.9276, 0.63], ["Ga", 0.821, 0.7553, 0.75], ["O", 0.5846, 0.4387, 0.3479], ["O", 0.8604, 0.0898, 0.7969], ["O", 0.1674, 0.8445, 0.5086], ["Al", 0.7194, 0.9464, 0.7658], ["O", 0.817, 0.5297, 0.4342], ["O", 0.4884, 0.92, 0.6551], ["O", 0.2134, 0.4264, 0.7347], ["O", 0.2805, 0.6162, 0.8104], ["O", 0.5319, 0.3255, 0.4458], ["O", 0.4805, 0.5468, 0.7921], ["Ga", 0.506, 0.5975, 0.4481], ["Al", 0.6308, 0.2941, 0.8415], ["O", 0.5416, 0.3746, 0.8154], ["O", 0.148, 0.1652, 0.2715], ["Al", 0.0635, 0.2758, 0.2613], ["Al", 0.6482, 0.863, 0.5057], ["O", 0.9297, 0.1749, 0.2996], ["O", 0.9481, 0.8734, 0.2733], ["O", 0.1209, 0.5069, 0.6563], ["Ga", 0.9245, 0.2458, 0.3556], ["O", 0.2562, 0.4139, 0.263], ["Al", 0.4607, 0.6854, 0.8089], ["O", 0.2838, 0.5471, 0.3535], ["Al", 0.4396, 0.7239, 0.353], ["Ga", 0.8973, 0.4266, 0.4374], ["Al", 0.6344, 0.4183, 0.2856], ["Ga", 0.5683, 0.4678, 0.7557], ["Al", 0.208, 0.7012, 0.7749], ["O", 0.4136, 0.3499, 0.7147], ["O", 0.0503, 0.5862, 0.7562], ["O", 0.091, 0.1471, 0.719], ["O", 0.6449, 0.4313, 0.5401], ["O", 0.8388, 0.0976, 0.3979], ["Al", 0.6794, 0.4386, 0.4783], ["Al", 0.9274, 0.4715, 0.3104], ["O", 0.4309, 0.0225, 0.729], ["Ga", 0.2096, 0.7961, 0.5647], ["Ga", 0.8703, 0.7132, 0.3007], ["O", 0.2609, 0.6648, 0.5508], ["Al", 0.0027, 0.1161, 0.4115], ["O", 0.0248, 0.0645, 0.4672], ["Ga", 0.0435, 0.8445, 0.6586], ["O", 0.4757, 0.315, 0.26], ["Al", 0.2544, 0.4068, 0.3878], ["O", 0.9884, 0.7213, 0.8597], ["O", 0.7748, 0.4188, 0.8675], ["O", 0.7568, 0.3075, 0.4784], ["O", 0.3154, 0.2405, 0.5182], ["O", 0.6935, 0.2091, 0.8052], ["Al", 0.5685, 0.6, 0.6592], ["O", 0.0592, 0.4479, 0.2884], ["Al", 0.7143, 0.7748, 0.8615], ["Al", 0.9084, 0.5693, 0.7282], ["O", 0.2881, 0.1398, 0.7744], ["O", 0.2175, 0.8584, 0.7944], ["O", 0.7372, 0.8104, 0.7978], ["Al", 0.5302, 0.5173, 0.8521], ["Al", 0.2343, 0.5695, 0.2913], ["Ga", 0.3706, 0.9922, 0.6591], ["Al", 0.6541, 0.1486, 0.5067], ["O", 0.0876, 0.7383, 0.6184], ["Al", 0.4864, 0.9001, 0.7219], ["O", 0.9946, 0.6519, 0.3149], ["Ga", 0.9852, 0.0471, 0.7699], ["O", 0.4644, 0.1733, 0.8648], ["O", 0.523, 0.6349, 0.3836], ["O", 0.9867, 0.5049, 0.565], ["Al", 0.8979, 0.9073, 0.4815], ["O", 0.9336, 0.784, 0.4587], ["Al", 0.0726, 0.0101, 0.3024], ["O", 0.4894, 0.7182, 0.4862], ["O", 0.4327, 0.5185, 0.5472], ["Al", 0.394, 0.1897, 0.4776], ["O", 0.5275, 0.692, 0.3015], ["Ga", 0.9189, 0.0611, 0.6682], ["Al", 0.835, 0.5809, 0.8461], ["Al", 0.9714, 0.3657, 0.6864], ["O", 0.6549, 0.6206, 0.7142], ["O", 0.8954, 0.478, 0.6719], ["Al", 0.5113, 0.312, 0.6726], ["O", 0.1474, 0.8155, 0.4009], ["Al", 0.0899, 0.8702, 0.8315], ["O", 0.3421, 0.4324, 0.4454], ["O", 0.5375, 0.4426, 0.6325], ["O", 0.3149, 0.3149, 0.3524], ["O", 0.6564, 0.0121, 0.4782], ["O", 0.3066, 0.63, 0.2325], ["Al", 0.2739, 0.9938, 0.7508], ["O", 0.9283, 0.7251, 0.7036], ["O", 0.5393, 0.879, 0.3815], ["O", 0.9448, 0.2242, 0.655], ["Al", 0.6801, 0.2034, 0.7384], ["O", 0.7535, 0.9594, 0.6284], ["O", 0.6255, 0.3147, 0.7164], ["H", 0.5261, 0.7074, 0.2667], ["H", 0.3243, 0.7167, 0.2212], ["H", 0.2882, 0.4638, 0.2319], ["H", 0.9366, 0.2561, 0.1932], ["H", 0.1307, 0.0369, 0.893], ["H", 0.437, 0.1044, 0.8896], ["H", 0.3362, 0.3843, 0.9069], ["H", 0.8385, 0.9483, 0.9218]]}, "definitions": "The barrier for holes is the channel's valence edge less the insulator's, and that for electrons is the insulator's conduction edge less the channel's. By our own rule, the glass's valence edge passes over one filled level for every 20 anions, which in oxides usually puts it 0.2 to 0.7 eV under the highest, and with nitrogen can put it further. Its conduction edge passes over up to as many empty levels that are spread over fewer than ten atoms.", "run_times": ["r²SCAN and HSE06 on the channel in our DFT code, 2 runs (3 to 12 atoms): 24 to 45 s each on 16 vCPUs (AMD EPYC, Intel Xeon).", "melt, quench and vibrations of the glass with PET-MAD, 6 runs (125 atoms): 1,809 to 3,033 s each on 4 vCPUs (AMD EPYC, Intel Xeon).", "r²SCAN relaxation of the glass in our DFT code, 6 runs (125 atoms): 130 to 569 s each on 16 vCPUs (AMD EPYC).", "levels of the glass in our DFT code, once with HSE06 and twice with dielectric-dependent PBE0, 6 runs (125 atoms): 205 to 572 s each on 16 vCPUs (AMD EPYC, Intel Xeon).", "melt and quench of the film with PET-MAD, 16 runs (162 atoms): 1,930 to 3,237 s each on 4 vCPUs (AMD EPYC).", "relaxation of the sheet on the film with PET-MAD and D3, 16 runs (198 atoms): 364 to 980 s each on 4 vCPUs (AMD EPYC).", "r²SCAN+rVV10 relaxation of the stack in our DFT code, 16 runs (198 atoms): 70 to 210 s each on 16 vCPUs (AMD EPYC, Intel Xeon)."]}